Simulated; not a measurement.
{"material": "amorphous SiO₂/largely crystalline HfO₂ with an oxide layer of 50% La and 50% Mg", "family": "dipole layers between amorphous silica and largely crystalline hafnia", "design": {"dopant": "La", "codopant": "Mg", "share": 50}, "added_cations_1e14_per_cm2": {"La": 3.63, "Mg": 3.63}, "method": "Learned potentials made this structure. NEP89 quenched the two films, and PET-MAD relaxed them, and then, with every mass set to 25 u, melted the middle of the stack at 5000 K, held it at 3200 K for 4.5 ps, cooled it to 1400 K in 9 ps and then to 100 K, and relaxed it. r²SCAN at 500 eV (PAW, Γ point, dipole correction) then relaxed it for up to 12 steps, towards 0.12 eV/Å. Atoms tagged 0 stayed where the potentials put them, and those tagged 2 moved as one body. The undoped stacks' and crystalline oxides' values were calculated beforehand in the DFT code, with the same PAW files. A threshold shift is the vacuum step of a blank, which is the same stack with a layer of HfO₂, less this stack's.", "check_against_measurements": "This method missed its check: for six elements, differences between mean shifts were 0.32 V off, where 0.25 was allowed and predicting no change gives 0.44. That supports a large change's direction, and not its size. The other quantities are unchecked.", "limits": "There is no silicon channel, gate metal or fixed charge, and the layer was put at the interface by hand. The potentials have no explicit long-range electrostatics. PET-MAD's energies favour large dipoles more than r²SCAN's do, so it probably exaggerates differences between layers. The slab's free faces can set its gap. The melt's height is fixed by an assumed volume for each oxide, which the added thickness mostly repeats.", "note": "This is one small glass. Its step scatters from glass to glass by 0.6 to 1.2 V, depending on the layer, so only the mean of many is a prediction. A state's shares are as the DFT code divides it among the atoms, and another division would give other shares.", "zero_of_the_shifts": "The blank only adds HfO₂ to HfO₂, which should shift nothing, yet its vacuum step lies 0.26 ± 0.05 V from that of the stack with no layer, for an unknown cause. So the zero of these shifts is unsure by about that much, and those from the blank were mostly more negative than the measured ones.", "threshold_shift_of_all_cells_V": {"mean": -0.512, "standard_error": 0.077, "cells": 128, "mean_from_the_stack_with_no_layer": -0.247}, "r2SCAN": {"vacuum_step_hafnia_less_silica_eV": -1.117, "slab_gap_eV": 4.38, "highest_filled_state_shares": {"O": 0.93, "Si": 0.0, "Hf": 0.02, "Mg": 0.02, "La": 0.02}, "lowest_empty_state_shares": {"O": 0.43, "Si": 0.03, "Hf": 0.4, "Mg": 0.02, "La": 0.12}, "threshold_shift_V": 0.349, "largest_force_left_eV_per_angstrom": 0.107, "dopants": {"La": {"effective_coordination_number": 5.2, "oxygen_bond_angstrom": 2.44, "share_of_its_oxygens_on_Si": 0.6, "share_of_its_oxygens_on_Hf": 0.5}, "Mg": {"effective_coordination_number": 3.68, "oxygen_bond_angstrom": 1.978, "share_of_its_oxygens_on_Si": 0.71, "share_of_its_oxygens_on_Hf": 0.29}}, "Si_O_Si_bridges": 41, "oxygens_on_one_Si": 14, "O_O_bonds": 0}, "structure_from_the_learned_potentials": {"cell_angstrom": [10.5, 10.5, 29.0], "elements": "O Si Si O O Si Si O O Si O O O O O O Si Si O O O O O Si O O O O O Si O O Si Si Si O O O O O Si O Si O O Si O Si O O O O O O Si Si Si O Si O Si O O O O O Si Si Si O O O O O Hf O O O O O Hf O Hf O Hf O O O O Hf O O O O O Hf O Hf Hf O Hf O O Hf Hf O O O O Hf O O Hf O O Hf Hf O Hf Hf O Hf Hf O O O Hf O O O O Hf O Hf O O Hf Hf O O O O O O Mg Mg La Mg La O O O Mg O O La O La O O O O", "tags": "100010010110110111110011000011111010011100101100100110011100101100100111222212212121221211222221122221211212112212211212111111212112211222111111111111111111111111", "positions_angstrom": [[1.146, 2.79, 10.905], [0.858, 0.258, 6.652], [0.683, 7.931, 6.304], [0.767, 7.976, 7.935], [6.716, 0.27, 12.217], [5.648, 7.048, 6.559], [1.409, 3.101, 6.718], [1.997, 9.194, 14.375], [6.904, 7.275, 5.507], [3.556, 0.83, 12.657], [6.575, 2.926, 12.754], [8.52, 2.298, 8.18], [4.528, 1.634, 11.641], [2.827, 10.071, 11.895], [2.857, 6.079, 8.024], [2.145, 1.651, 13.045], [2.11, 8.916, 12.794], [6.173, 1.738, 11.782], [9.839, 5.645, 11.706], [10.358, 0.555, 11.98], [10.346, 3.455, 6.459], [1.143, 9.414, 5.77], [4.438, 8.582, 16.15], [9.978, 9.528, 11.552], [4.306, 6.373, 5.903], [8.108, 4.556, 6.958], [7.948, 8.412, 7.591], [8.141, 2.042, 5.707], [8.435, 9.008, 11.726], [7.818, 2.763, 9.578], [8.997, 6.602, 14.609], [2.01, 8.086, 9.86], [4.641, 7.331, 11.827], [8.178, 8.204, 5.971], [6.91, 9.48, 11.258], [1.36, 10.481, 8.175], [1.685, 6.778, 5.777], [0.022, 4.679, 9.245], [6.687, 9.486, 9.638], [0.589, 8.568, 12.264], [8.206, 0.493, 6.26], [6.148, 6.028, 7.707], [8.296, 5.452, 15.539], [6.993, 0.261, 7.355], [3.276, 7.704, 12.719], [0.701, 1.945, 12.237], [1.627, 2.932, 8.304], [8.802, 3.104, 6.783], [10.166, 9.513, 9.946], [5.395, 8.51, 7.288], [6.852, 3.969, 9.209], [8.818, 3.474, 10.636], [4.16, 6.814, 10.369], [9.749, 0.4, 6.775], [2.838, 5.842, 6.43], [1.339, 3.845, 9.659], [9.354, 5.022, 10.332], [5.555, 6.333, 12.691], [6.639, 9.308, 8.024], [1.596, 1.596, 6.084], [3.108, 4.584, 15.216], [2.412, 4.269, 6.145], [5.689, 8.552, 11.738], [6.857, 1.715, 10.29], [9.667, 7.594, 5.781], [8.064, 9.692, 5.266], [2.734, 6.584, 9.582], [0.899, 9.18, 9.026], [7.376, 5.182, 8.276], [8.344, 5.924, 9.377], [5.868, 6.433, 18.083], [2.271, 5.102, 10.221], [4.492, 6.514, 21.923], [4.162, 8.264, 23.734], [3.013, 10.014, 23.308], [6.971, 4.764, 23.688], [5.82, 4.764, 20.107], [9.415, 8.267, 23.731], [7.014, 10.018, 21.728], [0.514, 1.261, 20.001], [0.35, 1.264, 22.202], [0.512, 6.283, 17.968], [5.606, 4.764, 22.209], [8.553, 2.969, 17.908], [3.016, 3.014, 23.306], [1.719, 4.77, 23.684], [6.787, 5.314, 14.917], [7.019, 6.508, 21.726], [5.891, 1.22, 20.033], [7.356, 9.961, 19.439], [4.49, 3.014, 21.915], [4.488, 10.017, 21.923], [9.741, 6.518, 21.918], [1.717, 1.264, 23.674], [9.414, 4.77, 23.734], [1.811, 10.134, 19.606], [0.901, 8.285, 19.977], [8.27, 6.515, 23.311], [5.604, 1.266, 22.213], [9.412, 1.26, 23.73], [8.268, 3.015, 23.316], [2.983, 4.78, 19.897], [1.764, 3.018, 21.722], [1.931, 2.993, 19.624], [4.438, 4.824, 18.514], [7.02, 3.015, 21.73], [0.908, 10.291, 17.824], [9.74, 3.018, 21.926], [0.625, 3.036, 18.061], [9.83, 1.282, 18.088], [9.734, 10.014, 21.913], [6.973, 8.264, 23.68], [9.805, 4.6, 18.264], [1.764, 10.012, 21.721], [1.768, 6.514, 21.721], [7.27, 2.966, 19.578], [4.778, 8.245, 18.074], [4.159, 1.269, 23.734], [5.76, 10.227, 15.448], [3.016, 6.513, 23.309], [0.479, 4.724, 20.053], [4.5, 1.214, 18.539], [1.712, 6.416, 19.589], [5.89, 8.294, 20.009], [8.388, 8.042, 19.26], [2.407, 5.978, 14.725], [0.355, 4.768, 22.207], [7.116, 1.258, 15.284], [1.721, 8.266, 23.678], [8.352, 4.821, 19.667], [3.348, 6.872, 18.542], [8.268, 10.014, 23.31], [6.97, 1.269, 23.689], [7.144, 6.499, 19.62], [5.838, 3.087, 18.15], [4.161, 4.76, 23.729], [0.354, 8.268, 22.203], [5.602, 8.266, 22.21], [8.369, 1.233, 19.727], [3.389, 2.964, 18.233], [4.219, 3.914, 14.218], [4.395, 1.192, 16.5], [9.083, 4.061, 15.279], [3.032, 1.28, 19.972], [7.072, 7.158, 13.882], [5.702, 4.546, 13.194], [0.254, 5.067, 13.732], [3.205, 7.727, 14.946], [9.783, 8.24, 17.353], [8.517, 5.876, 17.107], [4.332, 0.415, 14.006], [6.801, 8.805, 14.737], [8.982, 2.114, 14.804], [3.56, 9.748, 18.698], [10.298, 2.746, 13.286], [5.887, 3.071, 15.805], [4.035, 4.873, 16.531], [1.967, 1.234, 15.664], [10.215, 1.29, 16.043], [1.867, 3.547, 15.332], [8.678, 10.115, 17.844], [6.03, 10.021, 17.854]]}, "structure_after_r2SCAN": {"cell_angstrom": [10.5, 10.5, 29.0], "elements": "O Si Si O O Si Si O O Si O O O O O O Si Si O O O O O Si O O O O O Si O O Si Si Si O O O O O Si O Si O O Si O Si O O O O O O Si Si Si O Si O Si O O O O O Si Si Si O O O O O Hf O O O O O Hf O Hf O Hf O O O O Hf O O O O O Hf O Hf Hf O Hf O O Hf Hf O O O O Hf O O Hf O O Hf Hf O Hf Hf O Hf Hf O O O Hf O O O O Hf O Hf O O Hf Hf O O O O O O Mg Mg La Mg La O O O Mg O O La O La O O O O", "tags": "100010010110110111110011000011111010011100101100100110011100101100100111222212212121221211222221122221211212112212211212111111212112211222111111111111111111111111", "positions_angstrom": [[1.04, 2.773, 10.891], [0.858, 0.258, 6.652], [0.683, 7.931, 6.304], [0.767, 7.976, 7.935], [6.665, 0.228, 12.164], [5.648, 7.048, 6.559], [1.409, 3.101, 6.718], [1.795, 9.164, 14.186], [6.904, 7.275, 5.507], [3.413, 0.738, 12.532], [6.415, 2.821, 12.756], [8.52, 2.298, 8.18], [4.413, 1.555, 11.535], [2.671, 10.026, 11.704], [2.857, 6.079, 8.024], [2.0, 1.544, 12.96], [1.964, 8.875, 12.612], [6.053, 1.66, 11.722], [9.732, 5.626, 11.717], [10.233, 0.496, 11.871], [10.346, 3.455, 6.459], [1.143, 9.414, 5.77], [4.14, 8.236, 15.912], [9.86, 9.475, 11.435], [4.306, 6.373, 5.903], [8.108, 4.556, 6.958], [7.948, 8.412, 7.591], [8.141, 2.042, 5.707], [8.34, 8.937, 11.642], [7.786, 2.741, 9.573], [8.63, 6.423, 14.764], [1.973, 8.077, 9.866], [4.538, 7.302, 11.762], [8.178, 8.204, 5.971], [6.821, 9.421, 11.235], [1.36, 10.481, 8.175], [1.685, 6.778, 5.777], [-0.034, 4.653, 9.242], [6.601, 9.466, 9.625], [0.458, 8.489, 12.102], [8.206, 0.493, 6.26], [6.148, 6.028, 7.707], [7.84, 5.202, 15.532], [6.993, 0.261, 7.355], [3.142, 7.67, 12.6], [0.552, 1.884, 12.181], [1.627, 2.932, 8.304], [8.802, 3.104, 6.783], [10.082, 9.491, 9.837], [5.395, 8.51, 7.288], [6.852, 3.969, 9.209], [8.773, 3.446, 10.646], [4.127, 6.799, 10.291], [9.749, 0.4, 6.775], [2.838, 5.842, 6.43], [1.287, 3.828, 9.655], [9.302, 4.998, 10.331], [5.388, 6.258, 12.626], [6.639, 9.308, 8.024], [1.596, 1.596, 6.084], [2.76, 4.418, 14.937], [2.412, 4.269, 6.145], [5.592, 8.519, 11.736], [6.781, 1.711, 10.252], [9.667, 7.594, 5.781], [8.064, 9.692, 5.266], [2.68, 6.569, 9.564], [0.899, 9.18, 9.026], [7.376, 5.182, 8.276], [8.318, 5.929, 9.383], [5.272, 6.073, 17.868], [2.21, 5.093, 10.205], [3.876, 6.134, 21.65], [3.546, 7.884, 23.46], [2.397, 9.634, 23.034], [6.355, 4.384, 23.414], [5.232, 4.392, 19.847], [8.799, 7.887, 23.458], [6.398, 9.637, 21.455], [-0.079, 0.883, 19.728], [-0.266, 0.884, 21.928], [-0.075, 5.885, 17.666], [4.99, 4.383, 21.936], [7.963, 2.584, 17.693], [2.4, 2.634, 23.032], [1.103, 4.389, 23.41], [6.428, 5.056, 14.765], [6.403, 6.128, 21.453], [5.291, 0.861, 19.79], [6.769, 9.603, 19.236], [3.874, 2.634, 21.641], [3.872, 9.637, 21.65], [9.125, 6.138, 21.645], [1.101, 0.884, 23.4], [8.798, 4.389, 23.461], [1.22, 9.754, 19.33], [0.316, 7.903, 19.704], [7.654, 6.134, 23.038], [4.988, 0.886, 21.939], [8.796, 0.88, 23.456], [7.652, 2.635, 23.043], [2.385, 4.414, 19.617], [1.148, 2.638, 21.448], [1.344, 2.624, 19.35], [3.869, 4.456, 18.277], [6.404, 2.635, 21.456], [0.268, 9.885, 17.578], [9.124, 2.638, 21.652], [0.06, 2.645, 17.775], [9.226, 0.9, 17.861], [9.118, 9.634, 21.64], [6.357, 7.884, 23.406], [9.225, 4.205, 18.02], [1.148, 9.631, 21.447], [1.152, 6.134, 21.448], [6.681, 2.593, 19.34], [4.216, 7.881, 17.865], [3.543, 0.889, 23.46], [5.44, 9.947, 15.39], [2.4, 6.133, 23.036], [-0.112, 4.338, 19.772], [3.925, 0.858, 18.28], [1.111, 6.049, 19.293], [5.281, 7.939, 19.742], [7.784, 7.718, 19.068], [2.068, 5.833, 14.496], [-0.261, 4.388, 21.933], [6.722, 1.036, 15.212], [1.105, 7.886, 23.405], [7.779, 4.416, 19.468], [2.746, 6.533, 18.261], [7.652, 9.634, 23.036], [6.354, 0.888, 23.415], [6.609, 6.105, 19.338], [5.243, 2.727, 17.912], [3.545, 4.38, 23.455], [-0.262, 7.888, 21.93], [4.986, 7.885, 21.936], [7.786, 0.862, 19.52], [2.775, 2.601, 17.921], [3.839, 3.789, 13.894], [3.89, 0.876, 16.245], [8.746, 3.862, 15.379], [2.441, 0.912, 19.69], [6.786, 6.987, 13.902], [5.425, 4.434, 13.04], [-0.092, 4.93, 13.787], [2.85, 7.572, 14.719], [9.136, 7.907, 17.075], [7.824, 5.591, 17.115], [4.25, 0.202, 13.782], [6.669, 8.609, 14.808], [8.53, 1.934, 14.63], [2.946, 9.393, 18.373], [10.086, 2.602, 13.244], [5.366, 2.758, 15.558], [3.652, 4.583, 16.273], [1.415, 1.115, 15.532], [9.695, 0.98, 15.818], [1.494, 3.427, 15.092], [8.05, 9.778, 17.598], [5.453, 9.725, 17.649]]}, "run_times": ["melt and quench of 2 cells with the learned potential PET-MAD, 64 runs (162 atoms): 2,331 to 4,431 s each on 4 vCPUs (AMD EPYC, Intel Xeon).", "r²SCAN relaxation, 128 runs (162 atoms): 132 to 919 s each on 16 vCPUs (AMD EPYC, Intel Xeon).", "HSE06 single point, 4 runs (162 atoms): 407 to 680 s each on 16 vCPUs (AMD EPYC, Intel Xeon)."]}